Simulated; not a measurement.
{"formula": "FeSi", "space_group": "P2_13", "property": "orbital make-up of the electronic states", "method": {"name": "r²SCAN, with Löwdin's projections of the states", "program": "our DFT code", "known_error": "In our tests on 61 crystals, our DFT code and VASP agreed within 0.05 eV on a centre and 1 point on a share nine times in ten, but another choice of orbitals often changes a share by 10 to 60% of itself, and typically moves a centre by 0.1 eV, or by 0.3 for an early metal's d and 0.7 for a metal's p."}, "notes": ["Our DFT code projects the states on free atoms' orbitals, made orthogonal by Löwdin's method, and our own script averages over energy, so counts and shares are approximate.", "A shell's centre is the mean energy of the middle 80% of its filled states, over all its element's atoms, and its marks are the means around their 10% and 90% points. Its count includes its share of the bonds, so a formally empty shell has one too.", "Energies are from the Fermi level, and states are counted down to −12 eV, or −17 for Si 3p. A shell may have gaps between its marks, so its centre is a mean and needn't be a level. Weight in a distant band can pull a mark far out, and the centre too.", "Densities of states are of both spins, and are converged to about 5%, except beside narrow peaks and in dips. Those at the Fermi level are averaged over about 0.1 eV, so beside a steep edge they take in its tail.", "The rest of the states lies in shells that aren't named, such as most elements' outer s, or in no orbital, as between the atoms. Most metals' empty p shells aren't projected on, so their neighbours' counts and shares take in part of that weight.", "The remaining notes are on the crystal's structure and ground state.", "r²SCAN can give a metal moments that are too large, or that the real one lacks, and can choose the wrong order."], "caution": "The crystal's structure or ground state is in some doubt; see the notes after the results.", "values": {"filled_shells": {"Fe 3d": {"electrons_per_atom": 7.1, "centre_eV": -2.31, "lower_mark_eV": -4.9, "upper_mark_eV": -0.6}, "Si 3p": {"electrons_per_atom": 2.9, "centre_eV": -5.08, "lower_mark_eV": -9.8, "upper_mark_eV": -1.8}}, "states_at_the_fermi_level_per_eV_per_atom": 0.33, "mean_states_per_eV_per_atom_in_ranges_from_the_fermi_level": {"−1.5 to 0 eV": 0.84, "−0.3 to 0 eV": 0.5, "0 to 0.3 eV": 0.36, "0 to 1.5 eV": 0.44}, "shares_at_the_fermi_level_percent": {"Fe 3d": 87, "Si 3p": 8, "the rest": 5}, "states_at_the_fermi_level_per_eV_per_atom_of_its_element": {"Fe 3d": 0.57, "Si 3p": 0.053}}, "structure": {"cell": {"a": 4.445}, "sites": [["Fe", "4a", 0.1109, 0.1109, 0.1109], ["Si", "4a", 0.4052, 0.4052, 0.4052]], "relaxed_in": "r²SCAN", "starting_structure": "a calculated one from the Materials Project"}, "ground_state": {"method": "r²SCAN", "program": "our DFT code", "energy_above_hull_meV_per_atom": 0, "magnetic_order": "antiferromagnetic", "kind_of_order_is_decided_in_this_method": false}, "notes_on_the_results": {"notes": ["Within 1.5 eV of the Fermi level the density of states, per eV and atom and averaged over about 0.1 eV, is highest (1.15) at −0.60 eV. Within 1.5 eV of the Fermi level it is lowest (0.27) at +1.05 eV.", "The remaining notes are on the crystal's structure and ground state.", "The magnetic order is undecided, since the lowest states are too close to rank with confidence.", "In its magnetic order, a distortion strains the crystal by up to 1.5% and shifts atoms by up to 0.05 Å, which is averaged out in the structure that is given."]}, "run_times": {"this_property": ["Our DFT code, r²SCAN single point with density of states (16 atoms, 256 k-points, 1,800-point k-mesh for the density of states, spin-polarised): 96 s on 16 vCPUs (AMD EPYC)."]}}